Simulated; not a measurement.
{"reaction": "ZnMe(SH) → ZnMe + SH", "what": "Loss of SH from methyl(sulfanyl)zinc as a radical, in the gas", "ligands": {"Me": "methyl", "SH": "sulfanyl"}, "about": "Each species is calculated as one uncharged molecule in vacuum, in its lowest form found, whatever its form in a real solid, liquid or vapour. Molecules are chosen to fill series, and some have never been made.", "series": ["Loss of SH from MMe(SH) as a radical, in the gas", "Loss of X from ZnMeX as a radical, in the gas", "Loss of SH from Zn(SH)Z as a radical, in the gas"], "method": {"program": "The DFT code, in Gaussian basis sets, with all electrons and scalar relativity (X2C).", "structures": "Shapes, conformers and spins were searched with the learned potential OrbMol-v2. The lowest few of each spin were then relaxed in PBE0-D3(BJ), which also gave the harmonic vibrations. That used x2c-TZVPPall on C and H, and the energies' basis on other atoms.", "energies": "Single points on those structures, each with a search for lower electronic states, in x2c-TZVPPall (quadruple zeta from K on) with added diffuse functions, and with no counterpoise correction. Open shells are unrestricted, and so is a singlet where that lowers it. Each species has the spin that is lowest in ωB97M-V, which is the main method. ωB97M(2) is a double hybrid.", "CCSD(T)": "On restricted Hartree–Fock orbitals, in x2c-TZVPPall, plus MP2's change on going to x2c-QZVPPall with added diffuse functions. Hf to Hg instead have cc-pwCVTZ-PP and cc-pwCVQZ-PP, with core potentials. The valence is correlated, with any shells just under it, and the rest is frozen. It isn't extrapolated to a complete basis.", "thermal_terms": "An ideal gas at 1 bar, of rigid rotors with PBE0-D3(BJ)'s unscaled harmonic vibrations. The entropy of modes under about 100 cm⁻¹ is damped by Grimme's formula. Only one conformer counts, so entropies and free energies of floppy molecules are rough. All the methods share these terms, and the spin–orbit shift.", "charges_and_bond_orders": "Intrinsic charges and spin populations come from the DFT code's own form of intrinsic atomic orbitals, and bond orders are Wiberg–Mayer indices in similar orbitals.", "spin_orbit_coupling": "Only degenerate radicals' first-order lowering is counted, from their PBE0 orbitals, or for a free atom from the DFT code's built-in PBE atom."}, "check_against_measurements": "This reaction counts as unchecked, as the check had too few cases like it. On 36 measured main-group bond enthalpies (nearly all to H, halogens or alkyls, and none of them to Ga or In), ωB97M-V is off by a mean of 10 kJ/mol (3.1%), and passes the marks that were set beforehand.", "check_of_the_search": "Of 139 random reactions that were searched again, with 2.5 times the effort and other random starts, 0 of 263 species and 2 of 32 saddles came out over 4 kJ/mol lower. The largest fall in a barrier was 41 kJ/mol (13%). The reaction enthalpies moved by a mean of 0.1 kJ/mol (0.04%). That leaves out 1 whose repeat hadn't ended.", "products_less_reactants": {"enthalpy_at_298_K_kJ_per_mol": {"ωB97M-V": 363.3, "PBE0-D3(BJ)": 355.8, "r²SCAN-D4": 356.0, "ωB97M(2)": 365.7, "CCSD(T)": 368.5}, "agreement": "The 5 values agree on its sign. They span 13 kJ/mol, or 3% of ωB97M-V's.", "its_parts_kJ_per_mol": {"ωB97M-V electronic energy": 373.2, "spin–orbit shift": -2.3, "PBE0-D3(BJ) zero-point energy": -10.0, "heating to 298 K": 2.5}, "PBE0-D3(BJ)_entropy_at_298_K_J_per_mol_K": 124, "ωB97M-V_Gibbs_energy_at_1_bar_kJ_per_mol": {"298 K": 326, "500 K": 300, "700 K": 273}, "D3(BJ)_dispersion's_part_of_PBE0's_value_kJ_per_mol": 4.0}, "the_broken_bond_in_PBE0-D3(BJ)": {"ligand": "SH", "distances_Å": {"Zn–S": 2.159}, "bond_order": 0.53, "relaxed_force_constant_N_per_m": 207, "ligand's_intrinsic_charge_e": -0.65, "ligand's_Bader_charge_e": -0.48, "electronic_energy_to_part_the_unrelaxed_fragments_kJ_per_mol": 369, "their_relaxation_afterwards_kJ_per_mol": {"the rest": -4, "the ligand": 0}}, "ceilings_on_the_rate": {"method": "A rough ceiling, as no path was searched: the equilibrium constant, times the rate at which the two products would rejoin if every collision of hard spheres 5 Å across did so, and at most kT/h. A barrier to rejoining, a change of spin or the need to line up makes the real rate lower, perhaps by powers of ten. It's the forward rate alone, in the high-pressure limit, so a small molecule at a reactor's pressure can be far slower, and a surface far faster. The rates aren't checked against measurements, and an error of 10 kJ/mol changes one 8-fold at 300 °C. The methods share their entropies, whose error can be tenfold too, and isn't in the spread.", "200 °C": {"log10_of_the_rate_per_s": {"ωB97M-V": -23.6, "PBE0-D3(BJ)": -22.8, "r²SCAN-D4": -22.8, "ωB97M(2)": -23.8, "CCSD(T)": -24.2}, "spread_across_methods_in_powers_of_ten": 1.4, "in_ωB97M-V": {"set_by": "the products' parting", "ΔH_kJ_per_mol": 363, "log10_of_the_prefactor_of_exp(−ΔH/RT)_per_s": 16.5}}, "300 °C": {"log10_of_the_rate_per_s": {"ωB97M-V": -16.6, "PBE0-D3(BJ)": -15.9, "r²SCAN-D4": -15.9, "ωB97M(2)": -16.8, "CCSD(T)": -17.0}, "spread_across_methods_in_powers_of_ten": 1.2, "in_ωB97M-V": {"set_by": "the products' parting", "ΔH_kJ_per_mol": 362, "log10_of_the_prefactor_of_exp(−ΔH/RT)_per_s": 16.5}}, "400 °C": {"log10_of_the_rate_per_s": {"ωB97M-V": -11.6, "PBE0-D3(BJ)": -11.1, "r²SCAN-D4": -11.1, "ωB97M(2)": -11.8, "CCSD(T)": -12.0}, "spread_across_methods_in_powers_of_ten": 1.0, "in_ωB97M-V": {"set_by": "the products' parting", "ΔH_kJ_per_mol": 362, "log10_of_the_prefactor_of_exp(−ΔH/RT)_per_s": 16.4}}}, "species": [{"species": "ZnMe(SH)", "name": "methyl(sulfanyl)zinc", "formula": "CH4SZn", "spin": "singlet", "starts_relaxed": {"by the learned potential": 32, "by DFT, until clearly higher": 3}, "in_PBE0-D3(BJ)": {"bonds_to_the_centre": [{"ligand": "Me", "count": 1, "distances_Å": {"Zn–C": 1.919}, "bond_order": 0.61, "relaxed_force_constant_N_per_m": 235, "ligand's_intrinsic_charge_e": -0.54}, {"ligand": "SH", "count": 1, "distances_Å": {"Zn–S": 2.159}, "bond_order": 0.53, "relaxed_force_constant_N_per_m": 207, "ligand's_intrinsic_charge_e": -0.65}], "angles_degrees": {"C–Zn–S": [179]}, "centre's_charge_e": {"intrinsic": 1.18, "Bader": 0.84}, "dipole_moment_D": 1.81, "highest_filled_level_eV": -7.16, "orbital_gap_eV": 6.51, "zero_point_energy_kJ_per_mol": 115.9, "entropy_at_298_K_J_per_mol_K": 326, "strongest_harmonic_infrared_bands_[cm⁻¹,km/mol]": [[379, 16], [592, 25], [612, 16], [705, 46], [3140, 13]], "atoms_Å": "Zn 0.000 0.000 0.000; C 0.842 -0.268 -1.704; H 0.102 -0.552 -2.455; H 1.587 -1.063 -1.643; H 1.339 0.644 -2.038; S -0.980 0.315 1.898; H 0.091 -0.092 2.601"}}, {"species": "ZnMe", "name": "methylzinc", "formula": "CH3Zn", "spin": "doublet", "⟨S²⟩_in_ωB97M-V": 0.756, "starts_relaxed": {"by the learned potential": 16, "by DFT, until clearly higher": 3}, "in_PBE0-D3(BJ)": {"bonds_to_the_centre": [{"ligand": "Me", "count": 1, "distances_Å": {"Zn–C": 2.005}, "bond_order": 0.64, "relaxed_force_constant_N_per_m": 138, "ligand's_intrinsic_charge_e": -0.57}], "centre's_charge_e": {"intrinsic": 0.57, "Bader": 0.32}, "centre's_intrinsic_spin_population": 0.57, "dipole_moment_D": 0.25, "highest_filled_level_eV": -5.12, "orbital_gap_eV": 2.98, "zero_point_energy_kJ_per_mol": 89.6, "entropy_at_298_K_J_per_mol_K": 254, "strongest_harmonic_infrared_bands_[cm⁻¹,km/mol]": [[452, 9], [1099, 5], [1432, 8], [3048, 14], [3156, 14]], "atoms_Å": "Zn 0.000 0.000 0.000; C -0.576 1.167 -1.526; H -1.552 1.592 -1.293; H -0.636 0.559 -2.429; H 0.159 1.962 -1.656"}}, {"species": "SH", "name": "sulfanyl radical", "formula": "HS", "smiles": "[SH]", "spin": "doublet", "⟨S²⟩_in_ωB97M-V": 0.753}], "run_times": ["search over shapes, conformers and spins, with the learned potential OrbMol-v2, 3 runs (2 to 7 atoms): 11 to 23 s each on 4 vCPUs (AMD EPYC).", "PBE0-D3(BJ) relaxations and vibrations, in the DFT code, 3 runs (2 to 7 atoms): 5 to 143 s each on 4 vCPUs (AMD EPYC).", "single points in four functionals, with PBE0's charges and bond orders, in the DFT code, 3 runs (2 to 7 atoms): 8 to 41 s each on 4 vCPUs (AMD EPYC).", "CCSD(T) in a triple-zeta basis, and MP2 in a quadruple-zeta one, in the DFT code (7 atoms): 22 s on 8 vCPUs (AMD EPYC).", "CCSD(T) in a triple-zeta basis, and MP2 in a quadruple-zeta one, in the DFT code, 2 runs (2 to 5 atoms): 4 to 20 s each on 4 vCPUs (AMD EPYC).", "PBE0-D3(BJ) single points of the two unrelaxed fragments, in the DFT code (5 atoms): 4 s on 4 vCPUs (Intel Xeon)."]}